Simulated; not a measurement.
{"material": "amorphous Si₉₂B₈ oxynitride with 91% N", "nominal_atomic_percent": {"B": 3.41, "N": 52.23, "O": 5.17, "Si": 39.2}, "how_its_cells_were_made": "The learned potential PET-MAD-S 1.6 cooled 6 melts of about 102 atoms (starting temperature 4100 to 4300 K) at 110 to 120 K/ps, with its pressure corrected to DFT's, to 45% of their starting temperature, and then to 300 K in a few ps. VASP, in r²SCAN+rVV10 without spin, then relaxed each glass's atoms and volume at 0 K. Springs kept the hot anions from pairing. So fast a quench leaves more disorder than a real glass has, and the composition may really crystallise or unmix.", "cell": "Number 3 of 6. One cell's values scatter about the glass's.", "atoms_in_the_cell": {"B": 3, "N": 51, "O": 6, "Si": 39}, "structure": {"method": "A learned potential's quench, last relaxed in r²SCAN+rVV10 by our DFT code.", "cubic_cell_side_angstrom": 10.337, "positions_angstrom": {"B": [[6.67, 3.8, 2.68], [7.23, 1.75, 1.31], [1.39, 7.04, 3.57]], "N": [[1.97, 2.94, 0.53], [7.28, 0.27, 5.09], [0.7, 0.47, 1.6], [4.72, 9.18, 1.04], [1.03, 8.01, 2.57], [10.33, 4.63, 9.11], [9.08, 6.95, 1.31], [4.53, 7.04, 3.05], [5.77, 4.93, 2.82], [7.76, 10.1, 8.08], [8.51, 1.61, 1.82], [3.1, 9.73, 8.05], [6.63, 0.77, 0.32], [0.62, 5.85, 3.31], [0.12, 3.42, 2.24], [2.46, 4.87, 8.9], [8.92, 1.89, 8.91], [9.53, 9.77, 5.66], [5.16, 5.02, 7.89], [7.31, 4.92, 0.05], [1.71, 0.81, 5.87], [4.7, 1.6, 4.33], [3.85, 7.15, 6.67], [6.37, 5.81, 5.56], [7.47, 7.24, 3.65], [8.79, 9.52, 2.79], [1.4, 5.92, 0.71], [3.0, 9.77, 2.96], [4.7, 9.94, 6.21], [0.44, 9.97, 8.13], [6.64, 7.39, 1.15], [7.57, 8.07, 6.55], [6.23, 2.64, 8.98], [8.8, 5.36, 5.47], [1.01, 3.69, 4.81], [5.61, 8.4, 8.7], [4.1, 4.62, 5.15], [7.73, 3.62, 3.64], [9.75, 1.59, 4.18], [6.34, 3.2, 6.07], [6.46, 2.9, 1.59], [1.06, 5.84, 6.53], [4.02, 6.76, 10.09], [9.07, 9.74, 0.02], [3.83, 2.26, 6.91], [2.02, 8.81, 0.26], [3.01, 4.35, 2.6], [2.04, 1.93, 3.31], [4.53, 4.09, 0.13], [1.57, 7.35, 8.68], [4.06, 1.61, 1.57]], "O": [[2.42, 6.99, 4.45], [1.47, 8.5, 6.16], [8.07, 7.28, 9.14], [5.52, 9.53, 3.54], [7.9, 4.28, 7.86], [10.01, 3.39, 6.85]], "Si": [[9.08, 2.72, 3.03], [4.84, 5.72, 6.32], [6.15, 6.58, 2.71], [0.7, 9.88, 6.41], [9.28, 3.52, 8.3], [7.72, 6.78, 5.36], [7.26, 1.31, 9.1], [6.2, 3.73, 0.11], [4.34, 8.72, 2.76], [6.36, 3.76, 7.7], [5.24, 7.91, 0.02], [5.58, 0.18, 4.85], [0.02, 4.65, 5.83], [2.2, 7.08, 6.06], [4.08, 5.19, 9.24], [4.18, 5.24, 3.49], [5.06, 0.47, 0.83], [7.35, 4.35, 5.2], [1.33, 4.29, 3.25], [1.71, 9.08, 8.88], [1.05, 1.96, 4.75], [7.25, 8.31, 8.23], [7.87, 6.42, 0.2], [0.31, 6.61, 1.8], [2.33, 7.12, 10.23], [1.69, 9.41, 1.84], [4.62, 2.91, 5.61], [3.52, 3.31, 1.22], [1.35, 4.39, 10.16], [1.15, 2.09, 1.81], [7.99, 9.73, 6.36], [3.49, 1.11, 3.18], [4.37, 8.71, 7.4], [1.15, 5.75, 8.21], [8.84, 0.15, 4.26], [9.36, 0.14, 1.44], [3.32, 0.7, 6.78], [8.17, 8.02, 2.31], [9.42, 0.18, 8.96]]}}, "density": {"method": "The volume that VASP's r²SCAN+rVV10 gave after the learned potential's quench.", "known_error": "It was 4% from the measured density (root mean square) in 45 oxide glasses and dense films.", "g_per_cm3": 2.91}, "thermal_conductivity": {"method": "Calculated by the harmonic theory of Allen and Feldman, in r²SCAN+rVV10 without spin, by our plane-wave PAW DFT code. That relaxed the cell's atoms again at its volume, to 0.003 eV/Å, and found its force constants by perturbation theory, at 500 eV and Γ. They were interpolated to 4×4×4 wavevectors, with the long-ranged forces of the Born charges. A mode's diffusivity sums its couplings to the others by the heat flux, and we gave that sum's delta function a Gaussian's standard deviation of 1.9 meV, which is four spacings of the lower half of the modes. The modes have Bose–Einstein statistics, and the structure is frozen at every temperature. Anharmonicity, the long free paths of sound waves, any electrons' heat and a film's interfaces are left out.", "known_error": "It usually reads low, and it failed its check on films. For about 55 bulk oxide glasses at room temperature, it gave a median 0.8 of the measured value, and 0.65 to 1.1 for eight in ten. About a quarter of those were measured as diffusivities, which we multiplied by our own heat capacities. For 19 oxide and nitride films the median was 0.8 too, but that range was 0.5 to 1.6, and it predicted the changes between one laboratory's films no better than assuming none. In–Zn and In–Ga–Zn oxides read 0.45 to 0.75, and no oxide of Hf or Zr could be checked. Other temperatures are nearly unchecked, and the cold values can be much lower still, as Si₃N₄'s was at 100 K.", "cautions": ["Some of these results are doubtful; see the notes after them."], "at_300_k_w_per_m_k": 1.34, "along_x_y_and_z_at_300_k_w_per_m_k": [1.35, 1.39, 1.29], "by_temperature_w_per_m_k": {"100 K": 0.476, "150 K": 0.783, "200 K": 1.02, "250 K": 1.21, "300 K": 1.34, "400 K": 1.53, "500 K": 1.64, "600 K": 1.71}, "notes_on_the_results": {"cautions": ["In this cell, halving or doubling the Gaussian changes the value at 100 K by 19%."]}}, "dielectric_response": {"method": "Perturbation theory in r²SCAN+rVV10 by our DFT code, on a shifted 2×2×2 mesh, with the ions' part from the harmonic modes at Γ. One soft mode can dominate that part in a cell.", "known_error": "These weren't themselves checked against measurements. In 356 oxide cells both constants were a median 2% above those of a method in VASP, whose static constant erred by about 25% against measured oxides. That one was 1.6 to 1.8 times too high for five of nine films with much La or Zr, and only 0.4 to 0.6 of the four highest measured constants, those of Nb₂O₅, SrTa₂O₆, LaLuO₃ and a bismuth borate.", "electronic_dielectric_constant": 3.91, "static_dielectric_constant": 7.63, "mean_born_charges_e": {"B": 2.0, "N": -2.39, "O": -2.03, "Si": 3.29}}, "run_times": ["r²SCAN+rVV10 relaxation, perturbation theory with a field and Allen–Feldman sums in our DFT code (99 atoms): 320 s on 16 vCPUs (AMD EPYC)."]}